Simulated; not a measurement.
{"formula": "ScMo2Mn9", "space_group": "C2", "property": "plasma frequency and Fermi velocity", "method": {"name": "r²SCAN", "program": "The DFT code and BoltzTraP2 26.3.1", "known_error": "In our tests on 28 metals, its plasma frequencies missed the measured ones by 13% in the median and were mostly too high, most of all in the magnets Fe and FeSn, at 1.7 and 2.6 times the measured."}, "notes": ["BoltzTraP2 interpolated the bands from 445 irreducible k-points. The sums over the Fermi surface are at 300 K, without spin–orbit coupling. The plasma frequency is Drude's, unscreened. All electrons are taken to have one mean free path λ, which isn't calculated. Correlations that make electrons heavier are left out.", "These are the figures of the magnetic order that is given, and can change much with that order.", "The remaining notes are on the crystal's structure and ground state.", "A non-collinear magnetic order, of which none was calculated, may be lower.", "r²SCAN can give a metal moments that are too large, or that the real one lacks, and can choose the wrong order.", "r²SCAN's large moments on Mn made several metals' volumes over 5% too large in our tests."], "caution": "The crystal's structure or ground state is in some doubt; see the notes after the results.", "structure": {"cell": {"a": 8.671, "b": 5.001, "c": 8.621, "beta": 109.37}, "sites": [["Sc", "2a", 0, 0, 0], ["Mo", "4c", 0.1473, 0.9783, 0.4403], ["Mn", "2b", 0, 0.5, 0.5], ["Mn", "4c", 0.086, 0.4596, 0.2565], ["Mn", "4c", 0.1612, 0.2144, 0.7381], ["Mn", "4c", 0.1659, 0.5158, 0.9971], ["Mn", "4c", 0.1696, 0.7288, 0.7362]], "relaxed_in": "r²SCAN", "starting_structure": "a calculated one from the Alexandria database"}, "values": {"plasma_frequency_eV": 1.47, "rms_fermi_velocity_1e5_m_per_s": 1.36, "resistivity_times_mean_free_path_1e-16_ohm_m2": 33.8, "lowest_plasma_frequency_eV": 0.89, "highest_plasma_frequency_eV": 2.06, "resistivity_times_mean_free_path_along_best_axis_1e-16_ohm_m2": 18.1, "resistivity_times_mean_free_path_along_worst_axis_1e-16_ohm_m2": 81.9}, "ground_state": {"method": "r²SCAN", "program": "dft", "energy_above_hull_meV_per_atom": 132, "magnetic_order": "antiferromagnetic"}, "notes_on_the_results": {"notes": ["The plasma frequency is 2.06 eV along b, 1.20 at 10° from [101] and 0.89 at 10° from [10−1], with a root mean square of 1.47. On their own k-mesh, these sums have 0.66 states per eV and atom at the Fermi level.", "The resistivity times λ is 18.1 × 10⁻¹⁶ Ω m² along b, 46.9 at 11° from [101] and 81.9 at 11° from [10−1], with a harmonic mean of 33.8.", "The remaining notes are on the crystal's structure and ground state.", "The crystal's relaxation began in space group R-3m with 12 atoms in the primitive cell, and didn't keep that symmetry.", "Against the structure on which the magnetic orders were first compared, the lowest one's relaxation strains the crystal by up to 1.8% and shifts atoms by up to 0.17 Å."]}, "run_times": {"this_property": ["r²SCAN single point with band energies, 8 runs (24 atoms, 250 k-points, spin-polarised): from 1.8 min (bands at 72 k-points) to 6.8 min (bands at 222 k-points) on 16 vCPUs, summing to 34 min.", "BoltzTraP2, band interpolation and Boltzmann transport, 3 runs (24 atoms, 24 bands): from 5 s (72 irreducible k-points) to 8 s (445 irreducible k-points) on 4 vCPUs (AMD EPYC), summing to 19 s.", "Together these used 9.0 vCPU-hours."]}}